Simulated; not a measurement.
{"formula": "CaC2", "space_group": "C2/m", "property": "lattice thermal conductivity", "of": {"temperature_K": 600}, "method": {"name": "the phonons' Boltzmann equation with three-phonon, four-phonon and isotope scattering, and wave-like tunnelling between branches, on forces from r²SCAN", "program": "The DFT code, phono3py 4.13 and FourPhonon 1.3, with our own scripts for the force constants", "known_error": "In our tests near 300 K, some in PBEsol, crystals that were too anharmonic for this method or had imaginary modes came out at 0.3 to 4 times the measured value."}, "notes": ["An element's sites are numbered in the order in which the structure lists them.", "Wavevectors q are in the reciprocal axes of the conventional cell.", "The remaining notes are on the crystal's structure and ground state.", "The gap in r²SCAN is typically 20 to 30% too narrow, by our tests."], "caution": "Some of these results are doubtful; see the notes after them.", "values": {"conductivity_W_per_m_K": null}, "structure": {"cell": {"a": 7.172, "b": 3.824, "c": 7.393, "beta": 107.03}, "sites": [["Ca", "4i", 0.2033, 0, 0.2465], ["C", "4i", 0.0792, 0, 0.5641], ["C", "4i", 0.4516, 0, 0.058]], "relaxed_in": "r²SCAN", "starting_structure": "a calculated one from the Materials Project"}, "ground_state": {"method": "r²SCAN", "program": "dft", "energy_above_hull_meV_per_atom": 90, "magnetic_order": "none"}, "notes_on_the_results": {"notes": ["The conductivity isn't settled, since the calculation gives its phonons a mean width of 88.9% of their frequencies, counting none as over 100%, which is too wide for the method, whose limit is 8%. That width may be the method's error, since the crystal has stiff bonds, with phonons up to 1931 cm⁻¹, and where such bonds swing, as in a molecular ion, this method can overstate four-phonon scattering. Without four-phonon scattering, whose calculated rates are unsure once they are so high, the mean width would be 4.5%. The fitted force constants give no imaginary phonon.", "The solution itself came to 1.01 W/(m K), as a mean over directions. That and the figures below may be far off, and count as no values. In our tests, crystals that were too anharmonic mostly came out at 0.4 to 0.9 times their measured conductivities, but CuI at 4 times. The force constants were fitted to the forces in 244 randomly displaced supercells, with Born charges found by perturbation theory with r²SCAN.", "By direction, the solution came to 1.47 W/(m K) along a, 0.19 along b and 1.32 along c, and its principal values are 0.19, 1.31 and 1.52. The lowest lies along b.", "The heat capacity is 2.28 MJ/(m³ K). In displacements as large as classical thermal motion's, the cubic forces are 27% of the harmonic ones. The strongest bonds set that figure, which says little of a loosely held atom. Over all the modes, most of which carry little heat, the phonons' widths are on average 88.9% of their frequencies, and would be 4.5% without four-phonon scattering. Four-phonon collisions make 87% of the scattering of those that carry the heat.", "Half of the heat is carried by phonons below 148 cm⁻¹, and nine tenths below 359, in a spectrum that reaches 1931 and whose widest gap runs from 412 to 1919. Half is carried by free paths of over 0.19 nm, in modes that hold 3.1% of the heat capacity. Half is carried by phonons that are faster than 3.2 km/s, and half by those that live longer than 0.06 ps. These medians follow whichever modes still carry the heat, so more scattering can raise them. Those figures are of the mean over directions. In the worst one, half of the heat is carried by modes that hold 2.5% of the heat capacity, and the carriers' velocities have a median component that way of 2.0 km/s, and their lifetimes a median of 0.04 ps. In the best, those are 1.7%, 2.4 km/s and 0.06 ps.", "By frequency, in steps of 50 cm⁻¹ from zero, the shares of the heat are 17, 17, 18, 22, 4, 4, 6 and 12%, with 1% above 400. By branch, counted from the lowest at each wavevector, the first 6 carry 6, 22, 19, 9, 14 and 6%, and the other 12 together 23%.", "These are the 8 modes with the largest shares of the heat on this mesh of 1,890 wavevectors, each with its number of equivalent wavevectors, its frequency, speed and lifetime, and their joint share: branch 2 at q = (0, 0, 1/7), ×2, 33 cm⁻¹, 5.4 km/s, 1.1 ps, 3.7%; branch 3 at q = (1/9, 0, −1/7), ×2, 60 cm⁻¹, 8.0 km/s, 0.48 ps, 3.5%; branch 3 at q = (0, 0, 1/7), ×2, 42 cm⁻¹, 6.2 km/s, 0.73 ps, 3.3%; branch 2 at q = (1/9, 0, −1/7), ×2, 19 cm⁻¹, 2.7 km/s, 1.6 ps, 1.3%; branch 2 at q = (1/9, 0, 0), ×2, 26 cm⁻¹, 6.2 km/s, 0.33 ps, 1.2%; branch 2 at q = (1/9, 0, −2/7), ×2, 49 cm⁻¹, 5.8 km/s, 0.40 ps, 1.0%; branch 2 at q = (0, 1/15, 1/7), ×4, 36 cm⁻¹, 5.6 km/s, 0.15 ps, 0.9%; branch 3 at q = (1/9, 0, 0), ×2, 35 cm⁻¹, 6.7 km/s, 0.20 ps, 0.8%. The modes nearest Γ also stand for the longer waves that the mesh misses, so their shares, and those of the lowest frequencies, depend on the mesh. The four-phonon rates are sampled at random, so the lifetime and share of a mode that is scattered mostly that way can be far off.", "It would be the same with one isotope of each element, and the same by relaxation times, which treat every collision as resisting the flow. Tunnelling between modes gives 92% of it, or 0.93 W/(m K), which is left out of the shares of the heat above. In grains of 100 nm, whose walls scatter every phonon, it is 1.01 W/(m K), or 100% as much. That includes 0.93 W/(m K) of tunnelling, which was calculated again with the walls' scattering added to the modes' widths. Of the heat in those grains, tunnelling aside, half is carried below 149 cm⁻¹ and nine tenths below 359, and the lowest three branches carry 47%. With tunnelling, the conductivity within such a grain is 1.46 W/(m K) along a, 0.19 along b and 1.32 along c. Tunnelling isn't calculated again for the mean value with one isotope of each element, but is held at 0.93 W/(m K). No value is given without four-phonon scattering, since it came out over three times as high or unphysical, as can happen where a mode has almost no three-phonon decay on the mesh.", "By the fitted force constants, the lowest optical mode at Γ is 98 cm⁻¹, moving the atoms mostly along b, with 67% of its kinetic energy on Ca and 33% on C (26% on C1); and the lowest mode of the waves that double the cell, at q = (0, 0, 1/2), is 56 cm⁻¹, moving the atoms mostly along b, with 60% of its kinetic energy on Ca and 40% on C (20% on C1 and 20% on C2). A mode can be low because its atoms are heavy, so these shares needn't show which atom is held most loosely.", "At 600 K its phonons are strongly damped. Heat then also shifts their frequencies, which is left out, and can change the value by a third or more. The widths and the four-phonon share may be too high, and the conductivity too low, since the crystal has stiff bonds, with phonons up to 1931 cm⁻¹, and where such bonds swing, as in a molecular ion, this method can overstate four-phonon scattering.", "A separate calculation of its harmonic spectrum, by frozen waves, found no imaginary mode at its own wavevectors."]}, "run_times": {"this_property": ["Drawing of randomly displaced supercells: 1 s on 4 vCPUs (Intel Xeon).", "r²SCAN single point, 236 runs: from 7 s (18 atoms, 16 k-points) to 23 s (30 atoms, 18 k-points) on 4 vCPUs (AMD EPYC), summing to 49 min.", "r²SCAN single point, 12 runs: from 5 s (18 atoms, 4×4×4 k-mesh) to 11 s (30 atoms, 20 k-points) on 16 vCPUs (AMD EPYC), summing to 99 s.", "r²SCAN DFPT permittivity and Born charges with their ground state (6 atoms, 100 k-points, further k-points of its own for the field's response): 4 s on 16 vCPUs (AMD EPYC).", "phono3py and FourPhonon, phonon Boltzmann transport with three-phonon scattering and randomly sampled four-phonon processes, after a fit of force constants to given forces (6 atoms, 1,890 three-phonon q-points): 5.2 min on 16 vCPUs (AMD EPYC).", "Together these used 5.1 vCPU-hours."]}}